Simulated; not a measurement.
{"formula": "C12H15ClN2OS", "space_group": "P-1", "property": "refractive index and optical absorption", "method": {"name": "r²SCAN+rVV10 by independent particles, moved to HSE06's gap, without excitons, local fields, phonons or spin–orbit coupling", "program": "dft", "known_error": "In our tests on three crystals of molecules or rare-gas atoms the refractive index was 6 to 9% too high, partly because their relaxed cells are denser than the measured ones."}, "notes": ["Local fields, which are strong in a molecule or a molecular ion, would lower the index most along its bonds, and can halve the birefringence, though they hardly changed a carbonate's.", "The onsets rest on HSE06's gap, which is too narrow in such crystals, and leave out excitons, which lower a real edge and so take back much of that error, or reverse it. In our two tests, that gap lay 0.3 and 0.4 eV above the measured edge of absorption.", "Coordinates of k are in the reciprocal axes of the conventional cell.", "The remaining notes are on the crystal's structure and ground state.", "In a crystal of molecules, the gap in r²SCAN+rVV10 was typically 35 to 45% narrower than by G₀W₀ in our tests."], "values": {"refractive_index_at_long_wavelengths": 1.72, "electronic_permittivity": 2.97, "refractive_index_at_589_nm": 1.76, "refractive_index_at_589_nm_by_polarisation": {"at 37° from b": 1.66, "at 35° from a": 1.76, "at 27° from c": 1.85}, "birefringence_at_long_wavelengths": 0.17, "birefringence_at_589_nm": 0.187, "abbe_number": 30, "onset_of_direct_absorption_at_1_per_μm_eV": 4.54, "onset_above_band_gap_eV": 0.17, "onset_of_direct_absorption_at_10_per_μm_eV": 5.17, "direct_absorption_at_589_nm_per_μm": 0, "efficiency_of_an_ideal_solar_cell_0.5_μm_thick_by_direct_absorption_percent": 0.0}, "structure": {"cell": {"a": 5.968, "b": 9.247, "c": 11.843, "alpha": 102.22, "beta": 96.03, "gamma": 93.67}, "sites": [["C", "2i", 0.0138, 0.3997, 0.2713], ["C", "2i", 0.0242, 0.8051, 0.0478], ["C", "2i", 0.0252, 0.7102, 0.1419], ["C", "2i", 0.0666, 0.313, 0.1679], ["C", "2i", 0.0854, 0.7151, 0.9332], ["C", "2i", 0.1946, 0.5422, 0.7279], ["C", "2i", 0.1893, 0.92, 0.6013], ["C", "2i", 0.2956, 0.6569, 0.9296], ["C", "2i", 0.3224, 0.927, 0.181], ["C", "2i", 0.3506, 0.5697, 0.8274], ["C", "2i", 0.4343, 0.1488, 0.4186], ["C", "2i", 0.4719, 0.9698, 0.7687], ["H", "2i", 0.0372, 0.593, 0.1054], ["H", "2i", 0.0908, 1.0062, 0.6446], ["H", "2i", 0.1307, 0.2777, 0.8179], ["H", "2i", 0.1333, 0.4228, 0.3497], ["H", "2i", 0.1243, 0.8118, 0.6158], ["H", "2i", 0.1649, 0.9147, 0.5079], ["H", "2i", 0.1946, 0.0692, 0.0122], ["H", "2i", 0.2292, 0.2677, 0.1657], ["H", "2i", 0.2567, 0.1204, 0.3835], ["H", "2i", 0.3322, 0.0198, 0.8112], ["H", "2i", 0.4193, 0.6804, 1.0066], ["H", "2i", 0.4536, 0.1446, 0.5104], ["H", "2i", 0.5112, 0.5215, 0.8246], ["H", "2i", 0.4824, 0.2636, 0.411], ["H", "2i", 0.4874, 0.8625, 0.7943], ["O", "2i", 0.1914, 0.1459, 0.9637], ["N", "2i", 0.1968, 0.9318, 0.0882], ["N", "2i", 0.4273, 0.9566, 0.6443], ["S", "2i", 0.2652, 0.7815, 0.2511], ["Cl", "2i", 0.2629, 0.431, 0.6008]], "relaxed_in": "r²SCAN+rVV10", "starting_structure": "a measured one from the Crystallography Open Database"}, "ground_state": {"method": "r²SCAN+rVV10", "program": "dft", "energy_above_hull_meV_per_atom": 232, "magnetic_order": "none"}, "notes_on_the_results": {"notes": ["Every transition is moved up by 1.03 eV, which makes the least direct gap 4.39 eV, as in HSE06. The band gap in HSE06 is 4.36 eV, and without phonons nothing is absorbed between the two.", "The transition across r²SCAN+rVV10's least direct gap, at a point near k = (0.38, −0.21, 0.15), is forbidden or nearly so: its Kane energy 2|p|²/m is under 0.01 eV. The first transition at that point whose mean Kane energy is 1 eV or more lies 1.05 eV higher.", "Some polarisation reaches 1 per μm at 4.39 eV, and at 5.29 eV all of them do, a spread of 0.90 eV. The first polarisation lies at 27° from b and the last at 23° from a, 50° apart. In between, the strongest absorption falls back to 1.3 per μm, at 4.88 eV.", "Up to 11 eV, the mean ε₂, smoothed by 0.1 eV, has peaks of 3.6 at 5.9 eV and 1.3 at 8.3 eV."]}, "run_times": {"this_property": ["HSE06 single point with band energies (64 atoms, 12 k-points, bands at 6 k-points): 25 s on 32 vCPUs (Intel Xeon).", "r²SCAN+rVV10 single point with independent-particle optics (64 atoms, 30 k-points, 246 bands, k·p interpolation between the k-points): 86 s on 16 vCPUs (Intel Xeon).", "r²SCAN+rVV10 single point with independent-particle optics (64 atoms, 30 k-points, 1 k-point for the optics, 90 empty bands): 64 s on 16 vCPUs (Intel Xeon).", "Together these used 53 vCPU-minutes."]}}